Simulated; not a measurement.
{"formula": "TiSeS", "space_group": "R3m", "property": "band gap", "method": {"name": "HSE06, without phonons or spin–orbit coupling, but for the values that name the coupling", "program": "dft", "known_error": "In our tests on 27 semiconductors to which it gave under 1 eV, HSE06 missed the measured gap by 0.2 eV on average."}, "notes": ["The change that spin–orbit coupling makes to the gap is from HSE06 made self-consistent with it.", "In our tests on 16 gaps under 4 eV, HSE06 with the coupling was 0.2 eV narrower than measured on average, and it can be 1 eV narrower in an ionic crystal.", "Coordinates of k are in the reciprocal axes of the conventional cell."], "values": {"band_gap_eV": 0.12, "gap_type": "indirect", "valence_top_at": "Γ", "conduction_bottom_at": "zone-boundary point k = (0, 0.5, 1)", "least_direct_gap_eV": 0.67, "least_direct_gap_at": "Γ", "band_gap_with_spin_orbit_eV": 0.0}, "structure": {"cell": {"a": 3.476, "c": 18.347}, "sites": [["Ti", "3a", 0, 0, 0], ["Se", "3a", 0, 0, 0.2465], ["S", "3a", 0, 0, 0.7393]], "relaxed_in": "r²SCAN+rVV10", "starting_structure": "a calculated one from the Open Quantum Materials Database"}, "ground_state": {"method": "r²SCAN+rVV10", "program": "dft", "energy_above_hull_meV_per_atom": 9, "band_gap_eV": 0.0, "magnetic_order": "none"}, "notes_on_the_results": {"notes": ["With the coupling, the valence and conduction bands overlap, by at least 0.03 eV.", "The remaining notes are on the crystal's structure and ground state.", "The crystal lies 9 meV per atom above another structure of this formula, one from the Materials Project in space group P3m1."]}, "run_times": {"this_property": ["HSE06 single point, 2 runs (3 atoms, 256 k-points): 10 to 12 s each on 16 vCPUs (AMD EPYC).", "HSE06 single point with band energies (3 atoms, 256 k-points, bands at 3 k-points): 16 s on 16 vCPUs (AMD EPYC).", "r²SCAN+SOC single point with band energies (3 atoms, 500 k-points, with a search for the band edges over many further k-points): 11 s on 4 vCPUs (AMD EPYC).", "HSE06+SOC single point (3 atoms, 256 k-points): 36 s on 16 vCPUs (AMD EPYC).", "r²SCAN single point, 2 runs (3 atoms): 5 s (196 k-points) and 18 s (4,000 k-points) on 4 vCPUs (AMD EPYC).", "r²SCAN single point with band energies, 2 runs (3 atoms, 864 k-points): 7 s (bands at 8 k-points) and 14 s (bands at 396 k-points) on 4 vCPUs (AMD EPYC).", "r²SCAN single point with band energies (3 atoms, 864 k-points, bands at 1,258 k-points): 8 s on 16 vCPUs (AMD EPYC).", "Together these used 26 vCPU-minutes."]}}